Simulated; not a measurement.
{"formula": "C14H14ClN3O", "space_group": "P-1", "property": "effective masses", "method": {"name": "r²SCAN+rVV10 without spin–orbit coupling or phonons, as the bare bands' conductivity masses, averaged over each edge's carriers at 300 K", "program": "The DFT code and BoltzTraP2 26.3.1"}, "notes": ["A carrier's mass is the harmonic mean over directions.", "The distance to the next band is the least at one k-point, among the states within 0.1 eV of the edge.", "A density-of-states mass gives the effective density of states at 300 K, and can lie under the conductivity mass where a band isn't parabolic.", "Values are capped at 50 mₑ. A heavier mass is only rough, and the interpolation's noise can make it far too light.", "Coordinates of k are in the reciprocal axes of the conventional cell.", "The remaining notes are on the crystal's structure and ground state.", "In a crystal of molecules, the gap in r²SCAN+rVV10 was typically 35 to 45% narrower than by G₀W₀ in our tests."], "values": {"electron_mass_mₑ": 12, "electron_masses_by_direction_mₑ": {"at 19° from [011]": 7.4, "at 20° from the normal to the ac plane": 12, "at 14° from the normal to the bc plane": 40}, "electron_density_of_states_mass_mₑ": 8.7, "effective_density_of_conduction_states_at_300_K_per_cm3": 6.5e+20, "conduction_bottom_at": "zone-boundary point k = (0.5, 0, 0.5)", "distance_to_the_next_conduction_band_eV": 0.16, "hole_mass_mₑ": 3.4, "hole_masses_by_direction_mₑ": {"along [110]": 2.0, "at 2° from [1−10]": 2.9, "normal to the ab plane": "over 50"}, "hole_density_of_states_mass_mₑ": 3.9, "effective_density_of_valence_states_at_300_K_per_cm3": 1.9e+20, "valence_top_at": "zone-boundary point k = (0.5, 0, 0)", "distance_to_the_next_valence_band_eV": 0.12}, "structure": {"cell": {"a": 7.628, "b": 8.016, "c": 10.443, "alpha": 84.29, "beta": 81.21, "gamma": 85.9}, "sites": [["C", "2i", 0.0152, 0.235, 0.0401], ["C", "2i", 0.0729, 0.1179, 0.1345], ["C", "2i", 0.1386, 0.3279, 0.9558], ["C", "2i", 0.1217, 0.6722, 0.2997], ["C", "2i", 0.1464, 0.4979, 0.2982], ["C", "2i", 0.1644, 0.7543, 0.4014], ["C", "2i", 0.213, 0.398, 0.399], ["C", "2i", 0.2316, 0.6549, 0.5007], ["C", "2i", 0.2527, 0.0957, 0.1448], ["C", "2i", 0.2541, 0.48, 0.5001], ["C", "2i", 0.3193, 0.3053, 0.9626], ["C", "2i", 0.3347, 0.5517, 0.6822], ["C", "2i", 0.375, 0.1886, 0.059], ["C", "2i", 0.4576, 0.3922, 0.8647], ["H", "2i", -0.0228, 0.0433, 0.1991], ["H", "2i", 0.0942, 0.4199, 0.8826], ["H", "2i", 0.1246, 0.7487, 0.9697], ["H", "2i", 0.0688, 0.746, 0.2201], ["H", "2i", 0.1142, 0.4373, 0.2171], ["H", "2i", 0.1449, 0.8892, 0.4036], ["H", "2i", 0.2319, 0.2628, 0.3982], ["H", "2i", 0.3004, 0.8139, 0.6392], ["H", "2i", 0.3014, 0.0049, 0.217], ["H", "2i", 0.3373, 0.2948, 0.6464], ["H", "2i", 0.3952, 0.6544, 0.8374], ["H", "2i", 0.4229, 0.9185, 0.8657], ["H", "2i", 0.4323, 0.5747, 0.089], ["H", "2i", 0.517, 0.3053, 0.7934], ["O", "2i", 0.4468, 0.8307, 0.9358], ["N", "2i", 0.2832, 0.6947, 0.6151], ["N", "2i", 0.3192, 0.4203, 0.6145], ["N", "2i", 0.3913, 0.5448, 0.7965], ["Cl", "2i", 0.3654, 0.0395, 0.693]], "relaxed_in": "r²SCAN+rVV10", "starting_structure": "a measured one from the Crystallography Open Database"}, "ground_state": {"method": "r²SCAN+rVV10", "program": "dft", "energy_above_hull_meV_per_atom": 167, "magnetic_order": "none"}, "notes_on_the_results": {"notes": ["The valence band comes within 0.02 eV of its top at the zone-boundary point k = (0.5, 0, 0.5) too.", "Holes, whose edge lies at the zone-boundary point k = (0.5, 0, 0): 1.98 mₑ along [110], 2.88 at 2° from [1−10] and 54 normal to the ab plane, with a harmonic mean of 3.44. Their band comes within 0.02 eV of that edge at the zone-boundary point k = (0.5, 0, 0.5), where the gap counts as direct. Their density-of-states mass, with all bands and valleys, is 3.86 mₑ. At the edge's own wavevector, the next band lies 0.26 eV lower. Among the states within 0.1 eV of the edge, that vertical distance falls to about 0.12 eV.", "The remaining notes are on the crystal's structure and ground state.", "Its volume ends 6% smaller than in the measured structure from which it began. The calculation leaves out thermal and zero-point expansion."], "on_the_method": {"known_error": "We have no test on crystals of molecules or on bands as narrow as its electrons' and holes', whose masses depend strongly on the functional, and whose real carriers often hop as small polarons."}}, "run_times": {"this_property": ["r²SCAN+rVV10 single point with band energies, 5 runs (66 atoms, 18 k-points): from 17 s (bands at 1 k-point) to 2.5 min (bands at 320 k-points) on 16 vCPUs, summing to 4.4 min.", "BoltzTraP2, band interpolation and Boltzmann transport (66 atoms, 7 bands, 311 irreducible k-points): 3 s on 4 vCPUs (Intel Xeon).", "Together these used 70 vCPU-minutes."]}}